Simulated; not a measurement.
{"formula": "C20H44N4NiO4P2S4", "space_group": "P-1", "property": "electric field gradients and quadrupole couplings", "method": {"name": "r²SCAN+rVV10", "program": "our DFT code", "known_error": "In our tests on 74 crystals, 83 quadrupole couplings of various elements lay typically 10% from the measured ones, and within 25% four times in five, though small ones can be far off."}, "notes": ["The gradients are for atoms at rest. Vzz is the tensor's principal value of largest size. A coupling is the size of eQVzz/h, for the isotope's tabulated quadrupole moment Q (Stone, IAEA, INDC(NDS)-0833, 2021). A site's number counts its element's sites in the structure's order.", "The gradient at Ni is less sure than the known error says. In our repeats of gradients over 0.3 × 10²¹ V/m² that passed our other checks, our DFT code's and VASP's sizes differed by over a quarter at 17 of 48 sites of Ni and 12 of 44 of Ir, against 4% of all others.", "Our tests had no ²H, and no ¹⁴N in a molecule. Where water or a CH₃, NH₃ or NH₄ group turns, a measured coupling is an average, and can be far smaller."], "caution": "The crystal's structure or ground state is in some doubt; see the notes after the results.", "structure": {"cell": {"a": 8.687, "b": 9.733, "c": 10.419, "alpha": 102.92, "beta": 107.66, "gamma": 102.82}, "sites": [["N", "2i", 0.2023, 0.007, 0.1425], ["N", "2i", 0.2526, 0.8008, 0.2166], ["H", "2i", 0.0161, 0.8801, 0.5382], ["H", "2i", 0.0372, 0.3614, 0.7732], ["H", "2i", 0.0245, 0.0193, 0.3182], ["H", "2i", 0.0464, 0.825, 0.6926], ["H", "2i", 0.0326, 0.4855, 0.2523], ["H", "2i", 0.1338, 0.6617, 0.385], ["H", "2i", 0.1385, 0.5837, 0.0855], ["H", "2i", 0.1423, 0.4316, 0.4773], ["H", "2i", 0.2005, 0.3721, 0.6286], ["H", "2i", 0.2638, 0.6937, 0.9416], ["H", "2i", 0.2638, 0.6386, 0.768], ["H", "2i", 0.2994, 0.1827, 0.5066], ["H", "2i", 0.2692, 0.0747, 0.899], ["H", "2i", 0.3231, 0.4795, 0.2439], ["H", "2i", 0.3602, 0.87, 0.2995], ["H", "2i", 0.3596, 0.4601, 0.5741], ["H", "2i", 0.3722, 0.5663, 0.8976], ["H", "2i", 0.3437, 0.2609, 0.9037], ["H", "2i", 0.4206, 0.6565, 0.3731], ["H", "2i", 0.4477, 0.6249, 0.2075], ["H", "2i", 0.4485, 0.1323, 0.8536], ["H", "2i", 0.465, 0.8888, 0.9011], ["Ni", "1a", 0, 0, 0], ["C", "2i", 0.0337, 0.13, 0.3786], ["C", "2i", 0.0742, 0.605, 0.2708], ["C", "2i", 0.1643, 0.8625, 0.1328], ["C", "2i", 0.2006, 0.6417, 0.1997], ["C", "2i", 0.2152, 0.2331, 0.4452], ["C", "2i", 0.231, 0.3837, 0.5367], ["C", "2i", 0.3401, 0.6648, 0.88], ["C", "2i", 0.358, 0.5981, 0.2593], ["C", "2i", 0.3833, 0.1663, 0.9239], ["C", "2i", 0.5004, 0.2075, 0.0767], ["P", "2i", 0.3591, 0.1544, 0.2586], ["O", "2i", 0.2769, 0.2603, 0.3343], ["O", "2i", 0.4091, 0.2533, 0.1676], ["S", "2i", 0.025, 0.2324, 0.0086], ["S", "2i", 0.4539, 0.8894, 0.6167]], "relaxed_in": "r²SCAN+rVV10", "starting_structure": "a measured one from the Crystallography Open Database"}, "values": {"sites": {"N1": {"Vzz_1e21_V_per_m2": 5.47, "asymmetry": 0.67, "Vzz_axis": "at 23° to its shortest bond (to C)", "isotope": "14N", "quadrupole_coupling_size_MHz": 2.7, "highest_NQR_line_MHz": 2.48}, "N2": {"Vzz_1e21_V_per_m2": -6.87, "asymmetry": 0.28, "Vzz_axis": "at 90° to the line to its nearest atom, an H", "isotope": "14N", "quadrupole_coupling_size_MHz": 3.39, "highest_NQR_line_MHz": 2.78}, "H1": {"Vzz_1e21_V_per_m2": 2.81, "asymmetry": 0.03, "isotope": "2H", "quadrupole_coupling_size_MHz": 0.194, "highest_NQR_line_MHz": 0.147}, "H2": {"Vzz_1e21_V_per_m2": 2.8, "asymmetry": 0.03, "isotope": "2H", "quadrupole_coupling_size_MHz": 0.193, "highest_NQR_line_MHz": 0.146}, "H3": {"Vzz_1e21_V_per_m2": 2.81, "asymmetry": 0.03, "isotope": "2H", "quadrupole_coupling_size_MHz": 0.194, "highest_NQR_line_MHz": 0.147}, "H4": {"Vzz_1e21_V_per_m2": 2.78, "asymmetry": 0.04, "isotope": "2H", "quadrupole_coupling_size_MHz": 0.192, "highest_NQR_line_MHz": 0.146}, "H5": {"Vzz_1e21_V_per_m2": 2.79, "asymmetry": 0.02, "isotope": "2H", "quadrupole_coupling_size_MHz": 0.193, "highest_NQR_line_MHz": 0.146}, "H6": {"Vzz_1e21_V_per_m2": 2.75, "asymmetry": 0.03, "isotope": "2H", "quadrupole_coupling_size_MHz": 0.19, "highest_NQR_line_MHz": 0.144}, "H7": {"Vzz_1e21_V_per_m2": 2.63, "asymmetry": 0.06, "isotope": "2H", "quadrupole_coupling_size_MHz": 0.182, "highest_NQR_line_MHz": 0.139}, "H8": {"Vzz_1e21_V_per_m2": 2.8, "asymmetry": 0.03, "isotope": "2H", "quadrupole_coupling_size_MHz": 0.193, "highest_NQR_line_MHz": 0.147}, "H9": {"Vzz_1e21_V_per_m2": 2.84, "asymmetry": 0.03, "isotope": "2H", "quadrupole_coupling_size_MHz": 0.196, "highest_NQR_line_MHz": 0.149}, "H10": {"Vzz_1e21_V_per_m2": 2.8, "asymmetry": 0.03, "isotope": "2H", "quadrupole_coupling_size_MHz": 0.194, "highest_NQR_line_MHz": 0.147}, "H11": {"Vzz_1e21_V_per_m2": 2.81, "asymmetry": 0.03, "isotope": "2H", "quadrupole_coupling_size_MHz": 0.194, "highest_NQR_line_MHz": 0.147}, "H12": {"Vzz_1e21_V_per_m2": 2.57, "asymmetry": 0.07, "isotope": "2H", "quadrupole_coupling_size_MHz": 0.178, "highest_NQR_line_MHz": 0.136}, "H13": {"Vzz_1e21_V_per_m2": 2.77, "asymmetry": 0.03, "isotope": "2H", "quadrupole_coupling_size_MHz": 0.192, "highest_NQR_line_MHz": 0.145}, "H14": {"Vzz_1e21_V_per_m2": 2.79, "asymmetry": 0.04, "isotope": "2H", "quadrupole_coupling_size_MHz": 0.192, "highest_NQR_line_MHz": 0.146}, "H15": {"Vzz_1e21_V_per_m2": 3.15, "asymmetry": 0.19, "isotope": "2H", "quadrupole_coupling_size_MHz": 0.218, "highest_NQR_line_MHz": 0.174}, "H16": {"Vzz_1e21_V_per_m2": 2.79, "asymmetry": 0.03, "isotope": "2H", "quadrupole_coupling_size_MHz": 0.193, "highest_NQR_line_MHz": 0.146}, "H17": {"Vzz_1e21_V_per_m2": 2.8, "asymmetry": 0.03, "isotope": "2H", "quadrupole_coupling_size_MHz": 0.193, "highest_NQR_line_MHz": 0.146}, "H18": {"Vzz_1e21_V_per_m2": 2.8, "asymmetry": 0.03, "isotope": "2H", "quadrupole_coupling_size_MHz": 0.194, "highest_NQR_line_MHz": 0.147}, "H19": {"Vzz_1e21_V_per_m2": 2.73, "asymmetry": 0.04, "isotope": "2H", "quadrupole_coupling_size_MHz": 0.189, "highest_NQR_line_MHz": 0.143}, "H20": {"Vzz_1e21_V_per_m2": 2.82, "asymmetry": 0.03, "isotope": "2H", "quadrupole_coupling_size_MHz": 0.195, "highest_NQR_line_MHz": 0.148}, "H21": {"Vzz_1e21_V_per_m2": 2.76, "asymmetry": 0.03, "isotope": "2H", "quadrupole_coupling_size_MHz": 0.191, "highest_NQR_line_MHz": 0.145}, "H22": {"Vzz_1e21_V_per_m2": 2.59, "asymmetry": 0.09, "isotope": "2H", "quadrupole_coupling_size_MHz": 0.179, "highest_NQR_line_MHz": 0.138}, "Ni": {"Vzz_1e21_V_per_m2": -19.1, "asymmetry": 0.22, "isotope": "61Ni", "quadrupole_coupling_size_MHz": 74.7, "highest_NQR_line_MHz": 37.7}, "C1": {"Vzz_1e21_V_per_m2": 0.61, "asymmetry": 0.15}, "C2": {"Vzz_1e21_V_per_m2": 0.71, "asymmetry": 0.16}, "C3": {"Vzz_1e21_V_per_m2": 2.49, "asymmetry": 0.27}, "C4": {"Vzz_1e21_V_per_m2": 3.42, "asymmetry": 0.17}, "C5": {"Vzz_1e21_V_per_m2": 5.22, "asymmetry": 0.1}, "C6": {"Vzz_1e21_V_per_m2": 0.69, "asymmetry": 0.37}, "C7": {"Vzz_1e21_V_per_m2": 0.61, "asymmetry": 0.35}, "C8": {"Vzz_1e21_V_per_m2": 0.91, "asymmetry": 0.62}, "C9": {"Vzz_1e21_V_per_m2": 0.67, "asymmetry": 0.28}, "C10": {"Vzz_1e21_V_per_m2": 5.17, "asymmetry": 0.07}, "P": {"Vzz_1e21_V_per_m2": -3.22, "asymmetry": 0.11}, "O1": {"Vzz_1e21_V_per_m2": 15.2, "asymmetry": 0.7, "isotope": "17O", "quadrupole_coupling_size_MHz": 9.39, "highest_NQR_line_MHz": 2.61}, "O2": {"Vzz_1e21_V_per_m2": 15.0, "asymmetry": 0.76, "isotope": "17O", "quadrupole_coupling_size_MHz": 9.29, "highest_NQR_line_MHz": 2.56}, "S1": {"Vzz_1e21_V_per_m2": 17.5, "asymmetry": 0.47, "isotope": "33S", "quadrupole_coupling_size_MHz": 29.3, "highest_NQR_line_MHz": 15.2}, "S2": {"Vzz_1e21_V_per_m2": 17.3, "asymmetry": 0.1, "isotope": "33S", "quadrupole_coupling_size_MHz": 29.0, "highest_NQR_line_MHz": 14.5}}}, "ground_state": {"method": "r²SCAN+rVV10", "program": "our DFT code", "energy_above_hull_meV_per_atom": 119, "magnetic_order": "none"}, "notes_on_the_results": {"notes": ["By Löwdin's projections, N1's p orbital along the axis of Vzz holds 1.22 electrons, and the two across it 1.53 each on average; N2's p orbital along the axis of Vzz holds 1.57 electrons, and the two across it 1.24 each on average. These counts move charge from anions to cations, so they compare only between sites with like neighbours, and to about 0.03 electron. In our tests such counts followed large changes of a gradient, but not always those of about 10%.", "The remaining notes are on the crystal's structure and ground state.", "Its volume ends 6% smaller than in the measured structure from which it began. The calculation leaves out thermal and zero-point expansion.", "In our tests on crystals of molecules, so narrow a gap in r²SCAN+rVV10 was typically 40 to 50% narrower than HSE06's."]}, "run_times": {"this_property": ["Our DFT code, r²SCAN+rVV10 single point with electric field gradients (79 atoms, 64 k-points): 32 s on 16 vCPUs (AMD EPYC).", "Our DFT code, r²SCAN+rVV10 single point (79 atoms, 64 k-points): 79 s on 16 vCPUs (Intel Xeon).", "Together these used 30 vCPU-minutes."]}}